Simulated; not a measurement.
{"title": "Ligand's removal by a hydrogen atom, on α-cristobalite SiO₂(101) with 4.9 single silanols per nm²: first Si(nPr)(OMe)₃ binds at O–H and loses OMe as MeOH; and in this step an H atom takes the grafted group's OMe, as MeOH", "sort": "ligand's removal by a hydrogen atom", "process": "Steps of this sort occur in a plasma's half-cycle of atomic layer deposition. These molecules and this surface are one of many combinations that were calculated for comparison, and need not be a working process.", "equation": "O–Si(nPr)(OMe)₂* + H → O–Si(nPr)(OMe)* + MeOH", "notation": "A star marks what is bound to the surface. The atoms before a grafted atom count the surface's hydrogens that its ligands have taken, and it may be bonded to more. nPr is propyl and OMe is methoxo.", "surface": "α-cristobalite SiO₂(101) with 4.9 single silanols per nm², carrying the product of O–H* + Si(nPr)(OMe)₃ → O–Si(nPr)(OMe)₂* + MeOH. Its Si atom is bonded to one O of the face's own", "molecules": ["Si(nPr)(OMe)₃, trimethoxy(propyl)silane", "H, hydrogen atom", "MeOH, methanol"], "series": [{"series": "on α-cristobalite SiO₂(101) with 4.9 single silanols per nm²: first Si(nPr)L₃ binds at O–H and loses L as HL; and in this step an H atom takes the grafted group's L, as HL", "what_changes": "the ligand L", "here": "OMe"}, {"series": "on α-cristobalite SiO₂(101) with 4.9 single silanols per nm²: first a precursor of Si binds at O–H and loses OMe as MeOH; and in this step an H atom takes the grafted group's OMe, as MeOH", "what_changes": "the rest of the precursor", "here": "Si(nPr)(OMe)₃"}, {"series": "on α-cristobalite SiO₂(101) with 4.9 single silanols per nm²: first Si(nPr)(OMe)₃ binds at O–H and loses OMe as MeOH; and in this step an H atom takes the grafted group's L, as HL", "what_changes": "which ligand L reacts", "here": "OMe"}], "method": {"slab": "The slab was cut from the bulk crystal, with two sheets of tetrahedra. Its lowest layers are held at the bulk's places, and their cut bonds are capped with H. Its top was annealed with the learned potential PET-MAD-S 1.6, and r²SCAN+rVV10 then chose among several forms. The cell has r²SCAN+rVV10's own lattice constants. For this record DFT relaxed all but the 40 held atoms of the slab's 132 (Si₃₃C₅H₂₈O₆₆), in a periodic cell of 12.86 by 12.86 Å at 99° (1.63 nm²) that is 25 Å high.", "dft": "Plane-wave PAW DFT in our DFT code, with a cutoff of 540 eV (around which the plane waves fade out), the Γ point alone, Gaussian smearing of 0.01 eV and a dipole correction. Each gas is one molecule in a box, at the same cutoff. Structures were converged on r²SCAN+rVV10's own forces, to 0.03 eV/Å unless a doubt says otherwise, by our optimiser, in which a learned potential only chooses the next point. Each energy is then a single point with a search for lower electronic states, magnetic ones included. The values in HSE06-D3(BJ), rev-vdW-DF2, RPBE and ωB97M-V are such single points on r²SCAN+rVV10's structures, and not those methods' own minima or saddles. RPBE has no dispersion term, so can put a state that dispersion binds, as it does a large adsorbed molecule, far too high.", "search": "The radical was set down by rule at the 2 most open sites, and the path was sought in DFT from there. A wider search, with a learned potential, gave no path that DFT followed without other bonds changing. Each saddle has a negative curvature in DFT, and was followed down on both sides. Another path, or another reaction altogether, may exist.", "clusters": "A value “on a cluster” is the slab's in ωB97M-V, plus the named method's less ωB97M-V's on C2H9O3Si, which is cut from each structure around the reacting atoms, with H on its 3 cut bonds. A gas is its own cluster. Those runs are our DFT code's, all-electron and scalar-relativistic, with the functionals in x2c-TZVPPall with added diffuse functions, and with no counterpoise correction. CCSD(T) is on restricted Hartree–Fock orbitals, with a frozen core and frozen natural orbitals, in x2c-TZVPPall, and MP2 adds the step to x2c-QZVPPall with diffuse functions, without extrapolating. Whatever the cluster leaves out, such as most of a molecule's binding by dispersion, stays the hybrid's. As a test of the cut, the change from r²SCAN+rVV10 to ωB97M-V in the barrier differs by 0.00 eV between cluster and slab, or 0% of that value.", "zero_point_terms": "They are harmonic, from the vibrations of 12 atoms at and around the reacting bonds, with all the others held. Each is for r²SCAN+rVV10's own states, and needn't suit a method whose value is between others.", "warnings": "The optimiser's points go through the program's interface for dynamics, which can warn of a trajectory's energy whenever the search jumps to an unrelated structure. A real change of electronic state at a given structure shows against its single point, and is then listed as a doubt."}, "known_errors": ["This sort of step hasn't been checked against measurements. Where 17 of our saddles' energies from the gas were set against experiments, mostly for small molecules on silicon and metals, r²SCAN+rVV10 was off by 0.38 eV on average (70% of their mean size), and too low in 16. On the same structures the error was 0.30 eV (55%) in rev-vdW-DF2, 0.28 eV (51%) in RPBE.", "On our structures, mostly of non-metals, VASP's single points repeated 133 of r²SCAN+rVV10's barriers to 0.008 eV on average (1% of their mean size), and 159 reaction energies to 0.012 eV (1%). A finer k-mesh moved such values by under 0.01 eV on average (under 1%), and by 0.17 eV at most.", "Energies are electronic ones, extrapolated to no smearing, with no zero-point, thermal or entropy terms and no spin–orbit coupling. They hold for this slab and coverage, and the slab's size wasn't varied for this case."], "reacting_bonds": {"site_and_mechanism": "at the ligand's O", "bonds_to_form": ["H133–O129"], "bonds_to_break": ["Si112–O129"]}, "outcome": "One saddle was found on the path.", "values": [{"quantity": "barrier", "definition": "The energy of the saddle less that of the path's start. That minimum lies above the reactants apart in ωB97M-V, so there the rise from the gas is larger.", "eV": {"r²SCAN+rVV10": 1.22, "CCSD(T) on a cluster": 1.68, "HSE06-D3(BJ)": 1.36, "rev-vdW-DF2": 0.96, "RPBE": 0.98, "ωB97M-V": 1.5}, "agreement": "The slab's 4 methods with dispersion span 0.54 eV, or 44% of r²SCAN+rVV10's value.", "zero_point_term_to_add_eV": {"r²SCAN+rVV10": 0.08}}, {"quantity": "saddle's energy from the gas", "definition": "The energy of the saddle less that of the reactants apart. It's negative where the saddle lies below the gas's level.", "eV": {"r²SCAN+rVV10": 1.16, "CCSD(T) on a cluster": 1.69, "HSE06-D3(BJ)": 1.34, "rev-vdW-DF2": 0.91, "RPBE": 1.03, "ωB97M-V": 1.54}, "agreement": "The slab's 4 methods with dispersion agree on the sign, and span 0.63 eV, or 54% of r²SCAN+rVV10's value. RPBE, without dispersion, has the same sign as r²SCAN+rVV10.", "zero_point_term_to_add_eV": {"r²SCAN+rVV10": 0.11}}, {"quantity": "reverse barrier", "definition": "The energy of the saddle less that of the path's end.", "eV": {"r²SCAN+rVV10": 0.74, "CCSD(T) on a cluster": 1.03, "HSE06-D3(BJ)": 0.88, "rev-vdW-DF2": 0.67, "RPBE": 0.96, "ωB97M-V": 0.85}, "agreement": "The slab's 4 methods with dispersion span 0.21 eV, or 28% of r²SCAN+rVV10's value.", "zero_point_term_to_add_eV": {"r²SCAN+rVV10": -0.16}}, {"quantity": "largest rise", "definition": "Each method's own largest rise from one state to a later one, between the reactants and the products, among the states that it calculated. In r²SCAN+rVV10 it's from the path's start to the saddle.", "eV": {"r²SCAN+rVV10": 1.22, "CCSD(T) on a cluster": 1.69, "HSE06-D3(BJ)": 1.36, "rev-vdW-DF2": 0.96, "RPBE": 1.03, "ωB97M-V": 1.54}, "agreement": "The slab's 4 methods with dispersion span 0.58 eV, or 48% of r²SCAN+rVV10's value.", "zero_point_term_to_add_eV": {"r²SCAN+rVV10": 0.08}}, {"quantity": "adsorption energy", "definition": "The energy of the path's start less that of the reactants apart. It's negative where the gas binds, before it reacts. That state is only where the aimed path led.", "eV": {"r²SCAN+rVV10": -0.06, "CCSD(T) on a cluster": 0.01, "HSE06-D3(BJ)": -0.02, "rev-vdW-DF2": -0.05, "RPBE": 0.05, "ωB97M-V": 0.03}, "agreement": "The slab's 4 methods with dispersion lie on both sides of zero, and span 0.09 eV. RPBE, without dispersion, has the opposite sign to r²SCAN+rVV10.", "zero_point_term_to_add_eV": {"r²SCAN+rVV10": 0.03}}, {"quantity": "reaction energy", "definition": "The energy of the products apart less that of the reactants apart. It's negative where the step releases energy. The surface after was relaxed from this path's end, and may not be in its lowest form.", "eV": {"r²SCAN+rVV10": 0.84, "CCSD(T) on a cluster": 1.02, "HSE06-D3(BJ)": 0.81, "rev-vdW-DF2": 0.61, "RPBE": 0.09, "ωB97M-V": 1.04}, "agreement": "The slab's 4 methods with dispersion agree on the sign, and span 0.43 eV, or 51% of r²SCAN+rVV10's value. RPBE, without dispersion, has the same sign as r²SCAN+rVV10.", "zero_point_term_to_add_eV": {"r²SCAN+rVV10": 0.2}}, {"quantity": "reaction energy before anything leaves", "definition": "The energy of the path's end less that of the reactants apart.", "eV": {"r²SCAN+rVV10": 0.42, "CCSD(T) on a cluster": 0.66, "HSE06-D3(BJ)": 0.46, "rev-vdW-DF2": 0.24, "RPBE": 0.08, "ωB97M-V": 0.68}, "agreement": "The slab's 4 methods with dispersion agree on the sign, and span 0.44 eV, or 105% of r²SCAN+rVV10's value. RPBE, without dispersion, has the same sign as r²SCAN+rVV10.", "zero_point_term_to_add_eV": {"r²SCAN+rVV10": 0.27}}, {"quantity": "desorption energy of what leaves", "definition": "The energy of the products apart less that of the path's end. It includes the surface's relaxation afterwards, and no barrier to it was searched for.", "eV": {"r²SCAN+rVV10": 0.43, "CCSD(T) on a cluster": 0.35, "HSE06-D3(BJ)": 0.35, "rev-vdW-DF2": 0.37, "RPBE": 0.01, "ωB97M-V": 0.36}, "agreement": "The slab's 4 methods with dispersion agree on the sign, and span 0.08 eV, or 19% of r²SCAN+rVV10's value.", "zero_point_term_to_add_eV": {"r²SCAN+rVV10": -0.07}}], "rate_constants": {"about": "log₁₀ of rates in s⁻¹ over one saddle at one site, by harmonic transition-state theory. Each takes its method's energies, and r²SCAN+rVV10's quantum vibrations of the atoms that the zero-point terms cover, with those under 50 cm⁻¹ raised to that. The spread is that of the methods with dispersion. It isn't the whole error, since tunnelling, other paths, anharmonic motion and the other atoms' entropy are left out. None is given where a barrier is too low for the theory, or from a molecule that the method binds by under 3kT. They haven't been checked against measurements, and aren't rates of growth or etching.", "tables": [{"of": "From the gas over the saddle. It's for a free site and an ideal gas at 1 Torr, and holds while adsorbed molecules mostly desorb again. None is given where they would mostly fill the site.", "rates": [{"celsius": 100, "log10_per_second": {"r²SCAN+rVV10": -11.7, "CCSD(T) on a cluster": -18.8, "HSE06-D3(BJ)": -14.1, "rev-vdW-DF2": -8.3, "RPBE": -10.0, "ωB97M-V": -16.7}, "spread_in_decades": 10.5}, {"celsius": 200, "log10_per_second": {"r²SCAN+rVV10": -8.1, "CCSD(T) on a cluster": -13.8, "HSE06-D3(BJ)": -10.0, "rev-vdW-DF2": -5.5, "RPBE": -6.8, "ωB97M-V": -12.1}, "spread_in_decades": 8.3}, {"celsius": 300, "log10_per_second": {"r²SCAN+rVV10": -5.8, "CCSD(T) on a cluster": -10.5, "HSE06-D3(BJ)": -7.4, "rev-vdW-DF2": -3.6, "RPBE": -4.7, "ωB97M-V": -9.1}, "spread_in_decades": 6.9}, {"celsius": 400, "log10_per_second": {"r²SCAN+rVV10": -4.2, "CCSD(T) on a cluster": -8.2, "HSE06-D3(BJ)": -5.6, "rev-vdW-DF2": -2.4, "RPBE": -3.3, "ωB97M-V": -7.0}, "spread_in_decades": 5.8}]}, {"of": "Backwards from the path's end over the saddle. The molecule can desorb instead, so this doesn't rank gases by how readily they react.", "rates": [{"celsius": 100, "log10_per_second": {"r²SCAN+rVV10": 4.3, "CCSD(T) on a cluster": 0.4, "HSE06-D3(BJ)": 2.4, "rev-vdW-DF2": 5.2, "RPBE": null, "ωB97M-V": 2.8}, "spread_in_decades": 4.8}, {"celsius": 200, "log10_per_second": {"r²SCAN+rVV10": 5.9, "CCSD(T) on a cluster": 2.9, "HSE06-D3(BJ)": 4.5, "rev-vdW-DF2": 6.7, "RPBE": null, "ωB97M-V": 4.8}, "spread_in_decades": 3.8}, {"celsius": 300, "log10_per_second": {"r²SCAN+rVV10": 7.0, "CCSD(T) on a cluster": 4.5, "HSE06-D3(BJ)": 5.9, "rev-vdW-DF2": 7.7, "RPBE": null, "ωB97M-V": 6.1}, "spread_in_decades": 3.2}, {"celsius": 400, "log10_per_second": {"r²SCAN+rVV10": 7.8, "CCSD(T) on a cluster": 5.7, "HSE06-D3(BJ)": 6.8, "rev-vdW-DF2": 8.4, "RPBE": null, "ωB97M-V": 7.0}, "spread_in_decades": 2.7}]}]}, "states": {"about": "All of these are r²SCAN+rVV10's, unless a key names another method. An atom's number is its place in the cell, and a bonded neighbour is any atom within about 1.3 times the sum of the covalent radii, which at a saddle can be a mere contact. Energies count from the surface before the step, with any arriving gas far away. An imaginary wavenumber is from DFT's curvature along a direction that the optimiser's model gave, so its size is a lower limit. Stiff vibrations are the harmonic ones above 1300 cm⁻¹, of the atoms around the reacting bonds alone. Atoms' moments are Hirshfeld's. A slab's gap and edges are those of the whole thin slab at its k-points, surface states and underside included, so they aren't the material's own. Where a molecule has no bound empty level, its LUMO is a state of its box. The dipole is the whole cell's, and is positive where its positive end is on top.", "in_order": [{"state": "the surface before the step", "is": "a minimum", "lengths_Å": {"Si112–O129": 1.64}, "bonded_neighbours_Å": {"Si112": "O98 1.62, O129 1.64, O124 1.64, C115 1.86", "O129": "C128 1.43, Si112 1.64"}, "bader_charges_e": {"Si112": 3.22, "O129": -1.42}, "gap_eV": {"r²SCAN+rVV10": 6.18, "HSE06-D3(BJ)": 7.07}, "band_edges_from_the_vacuum_eV": {"r²SCAN+rVV10": {"highest_filled": -7.12, "lowest_empty": -0.93}, "HSE06-D3(BJ)": {"highest_filled": -7.84, "lowest_empty": -0.77}}, "dipole_e_Å": 0.48}, {"state": "the arriving gas", "is": "an atom of H", "bonded_neighbours_Å": {"H133": "none"}, "bader_charges_e": {"H133": 0.0}, "moments_muB": {"molecule": 1.0, "H133": 1.0}}, {"state": "the path's start", "is": "a minimum", "energy_eV": -0.06, "lengths_Å": {"H133–O129": 2.92, "Si112–O129": 1.64}, "bonded_neighbours_Å": {"Si112": "O98 1.62, O129 1.64, O124 1.64, C115 1.86", "O129": "C128 1.43, Si112 1.64", "H133": "none"}, "bader_charges_e": {"Si112": 3.22, "O129": -1.42, "H133": 0.01}, "moments_muB": {"cell": 1.0, "H133": 0.91}, "gap_eV": {"r²SCAN+rVV10": 4.86, "HSE06-D3(BJ)": 6.84}, "dipole_e_Å": 0.47}, {"state": "the saddle", "is": "a saddle", "energy_eV": 1.16, "lengths_Å": {"H133–O129": 1.09, "Si112–O129": 1.86}, "angles_deg": {"Si112–O129–H133": 133}, "imaginary_wavenumber_per_cm": 287, "bonded_neighbours_Å": {"Si112": "O98 1.64, O124 1.66, O129 1.86, C115 1.87", "O129": "H133 1.09, C128 1.48, Si112 1.86", "H133": "O129 1.09"}, "bader_charges_e": {"Si112": 2.9, "O129": -1.29, "H133": 0.3}, "moments_muB": {"cell": 1.0, "Si112": 0.26, "H133": 0.26, "O129": 0.12}, "gap_eV": {"r²SCAN+rVV10": 1.56, "HSE06-D3(BJ)": 1.79}, "dipole_e_Å": 0.37}, {"state": "the path's end", "is": "a minimum", "energy_eV": 0.42, "lengths_Å": {"H133–O129": 0.97, "Si112–O129": 2.84}, "bonded_neighbours_Å": {"Si112": "O98 1.64, O124 1.66, C115 1.87", "O129": "H133 0.97, C128 1.43", "H133": "O129 0.97"}, "bader_charges_e": {"Si112": 2.39, "O129": -1.15, "H133": 0.6}, "moments_muB": {"cell": 1.0, "Si112": 0.51}, "gap_eV": {"r²SCAN+rVV10": 2.28, "HSE06-D3(BJ)": 2.84}, "dipole_e_Å": 0.39}, {"state": "the surface after the step", "is": "a minimum", "stiff_vibrations_per_cm": [1433, 3014, 3062], "bonded_neighbours_Å": {"Si112": "O98 1.63, O124 1.66, C115 1.88"}, "bader_charges_e": {"Si112": 2.35}, "moments_muB": {"cell": 1.0, "Si112": 0.59}, "gap_eV": {"r²SCAN+rVV10": 2.34, "HSE06-D3(BJ)": 2.88}, "band_edges_from_the_vacuum_eV": {"r²SCAN+rVV10": {"highest_filled": -5.02, "lowest_empty": -2.67}, "HSE06-D3(BJ)": {"highest_filled": -5.46, "lowest_empty": -2.58}}, "dipole_e_Å": 0.4}, {"state": "the leaving gas", "is": "a molecule of CH₄O", "lengths_Å": {"H133–O129": 0.96}, "stiff_vibrations_per_cm": [1376, 1474, 1495, 1508, 2990, 3036, 3114, 3831], "bonded_neighbours_Å": {"O129": "H133 0.96, C128 1.42", "H133": "O129 0.96"}, "bader_charges_e": {"O129": -1.11, "H133": 0.56}, "homo_lumo_gap_eV": {"r²SCAN+rVV10": 6.43, "HSE06-D3(BJ)": 7.07}}]}, "structures": {"about": "Positions in Å of the reacting groups and the atoms that hold them, with the vacuum along +z. The slab is periodic in its plane, so two bonded atoms may be printed a cell apart. The minima and saddles are r²SCAN+rVV10's.", "the path's start": "O98 1.13 11.26 13.79; Si112 1.64 11.31 15.33; C115 0.23 10.97 16.49; O124 2.23 12.84 15.48; C128 2.89 8.94 15.88; O129 2.94 10.34 15.55; H130 2.20 8.78 16.71; H131 2.56 8.36 15.02; H132 3.89 8.63 16.15; H133 5.47 10.86 16.92", "the saddle": "O98 1.15 11.31 13.77; Si112 1.60 11.21 15.35; C115 0.11 11.05 16.46; O124 2.24 12.73 15.51; C128 2.88 8.84 16.21; O129 3.03 10.31 16.12; H130 1.96 8.60 16.72; H131 2.89 8.44 15.20; H132 3.75 8.50 16.77; H133 3.77 10.60 16.86", "the path's end": "O98 1.14 11.20 13.84; Si112 2.02 11.20 15.23; C115 1.21 10.15 16.55; O124 1.96 12.81 15.61; C128 4.66 9.70 17.07; O129 4.27 11.07 16.96; H130 4.06 9.27 17.88; H131 4.47 9.14 16.15; H132 5.71 9.60 17.34; H133 4.86 11.47 16.30"}, "run_times": ["search for the lowest product with the learned potential PET-MAD and D3(BJ), 2 runs (133 to 138 atoms): 609 to 911 s each on 16 vCPUs (AMD EPYC, Intel Xeon).", "first guesses at the step's saddles with the learned potential PET-MAD and D3(BJ) (138 atoms): 552 s on 16 vCPUs (AMD EPYC).", "relaxations with a learned potential, and not DFT (132 atoms): 39 s on one shared H100.", "checks of the proposed structures with the learned potential PET-MAD and D3(BJ) (138 atoms): 41 s on 8 vCPUs (Intel Xeon).", "r²SCAN+rVV10 relaxation in our DFT code, with the learned potential PET-MAD choosing the steps, 10 runs (112 to 132 atoms): 32 to 1,086 s each on 16 vCPUs (AMD EPYC, Intel Xeon).", "r²SCAN+rVV10 single point in our DFT code, with a search for lower electronic states, 13 runs (112 to 133 atoms): 43 to 195 s each on 16 vCPUs (AMD EPYC, Intel Xeon, Intel Xeon Platinum 8488C).", "r²SCAN+rVV10 relaxation of a molecule in our DFT code, with the learned potential PET-MAD choosing the steps, 4 runs (1 to 26 atoms): 16 to 72 s each on 8 vCPUs (AMD EPYC).", "r²SCAN+rVV10 single point of a molecule in our DFT code, with a search for lower electronic states, 4 runs (1 to 26 atoms): 18 to 53 s each on 8 vCPUs (AMD EPYC, Intel Xeon).", "search for the step's paths with the learned potential PET-MAD and D3(BJ) (133 atoms): 7,797 s on 16 vCPUs (Intel Xeon).", "rev-vdW-DF2 single point of a molecule in our DFT code, with a search for lower electronic states, 2 runs (1 to 6 atoms): 13 to 17 s each on 8 vCPUs (AMD EPYC).", "RPBE single point of a molecule in our DFT code, with a search for lower electronic states, 2 runs (1 to 6 atoms): 7 to 10 s each on 8 vCPUs (AMD EPYC).", "HSE06-D3(BJ) single point of a molecule in our DFT code, with a search for lower electronic states, 2 runs (1 to 6 atoms): 9 to 14 s each on 8 vCPUs (AMD EPYC).", "ωB97M-V single point of a molecule in our DFT code, with a search for lower electronic states, 2 runs (1 to 6 atoms): 31 to 165 s each on 8 vCPUs (AMD EPYC, Intel Xeon).", "rev-vdW-DF2 single point in our DFT code, with a search for lower electronic states, 2 runs (127 to 132 atoms): 55 to 77 s each on 16 vCPUs (AMD EPYC, Intel Xeon).", "RPBE single point in our DFT code, with a search for lower electronic states, 2 runs (127 to 132 atoms): 56 to 66 s each on 16 vCPUs (AMD EPYC, Intel Xeon 6975P-C).", "HSE06-D3(BJ) single point in our DFT code, with a search for lower electronic states (132 atoms): 14 s on one H200.", "ωB97M-V single point in our DFT code, with a search for lower electronic states (132 atoms): 27 s on one H200.", "HSE06-D3(BJ) single point in our DFT code, with a search for lower electronic states (127 atoms): 379 s on 16 vCPUs (Intel Xeon).", "ωB97M-V single point in our DFT code, with a search for lower electronic states (127 atoms): 1,056 s on 16 vCPUs (Intel Xeon).", "r²SCAN+rVV10 force constants by finite differences in our DFT code, 6 runs (127 to 133 atoms): 592 to 2,369 s each on 16 vCPUs (AMD EPYC, Intel Xeon).", "r²SCAN+rVV10 force constants by finite differences in our DFT code, 2 runs (1 to 6 atoms): 34 to 66 s each on 8 vCPUs (AMD EPYC).", "r²SCAN+rVV10 search for saddles and their ends in our DFT code, with the learned potential PET-MAD choosing the steps (133 atoms): 10,561 s on 16 vCPUs (Intel Xeon).", "rev-vdW-DF2 single points on 4 structures in our DFT code, with a search for lower electronic states (133 atoms): 250 s on 16 vCPUs (AMD EPYC).", "RPBE single points on 4 structures in our DFT code, with a search for lower electronic states (133 atoms): 141 s on 16 vCPUs (AMD EPYC).", "HSE06-D3(BJ) single points on 4 structures in our DFT code, with a search for lower electronic states (133 atoms): 867 s on 16 vCPUs (AMD EPYC).", "ωB97M-V single points on 4 structures in our DFT code, with a search for lower electronic states (133 atoms): 3,679 s on 16 vCPUs (Intel Xeon).", "single points of a molecule or a capped cluster in HSE06-D3(BJ), ωB97M-V, r²SCAN+rVV10, in a triple-zeta basis, in our DFT code, 7 runs (1 to 15 atoms): 3 to 23 s each on 8 vCPUs (AMD EPYC, Intel Xeon).", "CCSD(T) of a molecule or a capped cluster in a triple-zeta basis, with MP2 in a quadruple-zeta one, in our DFT code, 4 runs (14 to 15 atoms): 28 to 184 s each on 16 vCPUs (AMD EPYC, Intel Xeon).", "CCSD(T) of a molecule or a capped cluster in a triple-zeta basis, with MP2 in a quadruple-zeta one, in our DFT code, 3 runs (1 to 9 atoms): 2 to 78 s each on 8 vCPUs (AMD EPYC, Intel Xeon)."]}